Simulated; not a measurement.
{"formula": "LuBi(BO3)2", "space_group": "R-3", "property": "point defect", "of": {"defect": "Be on B's site"}, "method": {"name": "r²SCAN supercell at one k-point, searched from several starting structures in PBEsol, corrected for its size, and set against HSE06's band edges", "program": "VASP 6.6.1, with our DFT code for the band edges and the permittivity, and pydefect 0.10.1 for the correction", "known_error": "Twenty-four acceptors' levels were 0.26 eV from measured ones on average, and mostly too deep; formation energies were 0.5 eV off for Schottky and Frenkel pairs, nearly all in halides, and a like calculation of neutral oxygen vacancies was 0.8 eV off."}, "notes": ["Charges from +3 to −1 were calculated, in a supercell of 60 atoms whose images lie 9.5 Å apart. There, at one mean-value k-point, away from Γ, VASP relaxed 16 defect structures with PBEsol, and then, with r²SCAN, the best at each charge that the defect held. A relaxation stops, often at its first step in the second functional, once it is predicted to gain under 4 meV more in the first or 8 meV in the second, and that gain is counted. One that runs out of steps may have up to 50 meV left. The size correction (after Kumagai and Oba) uses a static permittivity of 17.0 to 19.6 by axis.", "This Be has no valence electron left to give once the defect's charge is −1, so at +1 the further holes are on the host's atoms. Only the nearest neighbours are listed, so longer bonds may be left out. In such a compound of Bi, HSE06's gap may be too wide as well as too narrow, and the levels' depths err with it. The edges' error also passes into the formation energies of charged states, and of those with a shallow or localised carrier.", "The remaining notes are on the crystal's structure and ground state.", "With spin–orbit coupling a gap in r²SCAN is usually too narrow, so it needn't be nearer the real one than the gap without."], "caution": "Some of these results are doubtful; see the notes after them.", "values": {"host_band_gap_eV": 5.25, "stable_charges": null, "transition_levels": [{"charges": "0/-1", "above_valence_band_eV": null, "below_conduction_band_eV": null}], "formation_energy_with_fermi_level_at_valence_band_top_eV": {"0": null, "-1": 2.69}, "formation_energy_with_fermi_level_in_mid_gap_eV": 0.07, "growth_for_these_energies": {"favours_the_defect": "most", "chemical_potentials_from_elements_at_0_K_eV": {"Be": -4.86, "B": -4.97}, "in_equilibrium_with": ["the phases into which the crystal would decompose, in its place", "O₂ gas at 1000 K and 1 bar", "solid Bi₄O₃(BO₃)₂ from the Materials Project", "solid Bi₃B₅O₁₂ from the Materials Project", "solid BeO from the Materials Project"]}}, "structure": {"cell": {"a": 5.025, "c": 16.617}, "sites": [["Lu", "3a", 0, 0, 0], ["Bi", "3b", 0, 0, 0.5], ["B", "6c", 0, 0, 0.2528], ["O", "18f", 0.0215, 0.2844, 0.7473]], "relaxed_in": "r²SCAN", "starting_structure": "a calculated one, made by putting other elements into a structure from the Materials Project or the Crystallography Open Database and relaxing it with the learned potential PET-OMat"}, "ground_state": {"method": "r²SCAN", "program": "our DFT code", "energy_above_hull_meV_per_atom": 11, "magnetic_order": "none"}, "notes_on_the_results": {"notes": ["Aligned by the mean electrostatic potential, HSE06's valence-band top lies 0.61 eV below r²SCAN's, and its conduction-band bottom 0.27 eV above r²SCAN's, whose gap is 4.37 eV with the supercell's settings. These values leave out spin–orbit coupling, which narrows the ground state's gap by 0.92 eV. Unless it is said below, a deep level stays put while those edges move, so its depth changes by that edge's shift.", "The level (0/−1) isn't settled: at a charge of 0, the search for a trapped hole found only one that has at most a quarter of its orbital on any one atom, and whose depth this method can't give. Such a carrier can still be a small polaron that one atom shares with its neighbours. By r²SCAN or r²SCAN+rVV10, with the self-interaction taken out, most that we examined had over two thirds of their orbital on seven atoms.", "At a charge of −1, it has 3 O at 1.53 Å, where B had 3 O at 1.38 Å. At a charge of +1, it has 3 O at 1.52 to 1.58 Å, where B had 3 O at 1.38 Å.", "At a charge of +3 it or the atoms near it can rearrange, but the best such structure that was found misses being stable by 0.41 eV where it comes nearest: it has 4 O at 1.56 to 1.75 Å, where B had 3 O at 1.38 Å, and lies 1.0 Å off the site, and 2 O atoms have moved 0.6 to 0.8 Å off their sites, and two O have formed a bond of 1.52 Å.", "These energies put the crystal 11 meV per atom above its competing phases of other formulas, which is within the functional's error, so it is taken as level with them, which narrows the chemical potentials' range or fixes them.", "These further numbers aren't settled. At a charge of 0 the search for a trapped hole found one that is bound by 1.01 eV, but only 22% of it lies on its leading atom. The distortion that traps the hole costs 0.86 eV, so that its light would peak at 3.38 eV.", "At a charge of +1, but for the move of the valence-band top to HSE06's, holes are bound hardly more deeply than in the perfect crystal, if at all, and may lie on the host. So that charge isn't counted. Whether a charge more positive than 0 is stable isn't known, since that turns on an energy that this method can't give.", "These numbers aren't settled, and are only for information. The charges that came out stable are +1 and −1. With the Fermi level at the valence-band top, the formation energy came out at 1.43 eV at a charge of +3, 1.08 eV at +2, 1.02 eV at +1 and 2.63 eV or less at 0. A bound isn't a run's energy, but that of the next charge with a weakly bound carrier added. Counted from the valence-band top, the runs put the level (+1/−1) at 0.84 eV.", "O₂ is taken as no richer than at 1000 K and 1 bar, and all else is at 0 K. With the Fermi level less than 2.56 eV below the conduction-band bottom its energy is below zero, so it would form until it had pushed the Fermi level back.", "The remaining notes are on the crystal's structure and ground state.", "Without spin–orbit coupling, a wide gap in r²SCAN of an oxide of Bi is typically within about 10% of the measured edge of absorption."]}, "run_times": {"this_property": ["Our DFT code, r²SCAN single point (10 atoms, 81 k-points): 4 s on 4 vCPUs (Intel Xeon).", "Our DFT code, HSE06 single point with band energies (10 atoms, 50 k-points, bands at 2 k-points): 34 s on 16 vCPUs (Intel Xeon).", "Our DFT code, r²SCAN single point with band energies (10 atoms, 196 k-points, bands at 4 k-points): 22 s on 4 vCPUs (Intel Xeon).", "Our DFT code, r²SCAN DFPT Γ-point phonons, permittivity and Born charges with their ground state (10 atoms, 81 k-points, further k-points of its own for the field's response): 17 s on 16 vCPUs (Intel Xeon).", "pydefect, finite-size charge corrections, 25 runs: 2 to 4 s each on 4 vCPUs, summing to 57 s.", "Its runs, timed or not, include those on the perfect crystal, and any on an element, but not those behind its hull of competing phases."]}}